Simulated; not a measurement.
{"formula": "Hf2Fe2CoIrAl2", "space_group": "P-4m2", "property": "relaxed structure and formation energy", "method": {"name": "r²SCAN", "program": "dft", "known_error": "On alloys and other crystals with few anions or none in our tests, it missed measured formation enthalpies by 0.05 eV per atom and volumes by 1.5% on average. Its competing phases and elements may have used any of our builds. Put on one zero, their energies agreed within 0.13 meV per atom in nine of ten, but about one magnetic run in fifty ended in another state."}, "notes": ["A learned potential took the relaxation's first steps, and DFT finished it. No distortion of lower symmetry was looked for, except any that an order of spins or orbitals brings, so the crystal may be unstable against one.", "The values with spin–orbit coupling rest on a further run, with no atom moved. All the others leave it out.", "The hull is built from a list of measured and predicted phases of these elements, in the same method. Most of those were relaxed by a learned potential and then loosely by DFT, which in a few left the potential's cell as it was.", "In our tests the cohesive energies of 22 transition metals missed by 0.4 eV per atom on average, and a compound carries its elements' errors in proportion.", "A label such as Fe1 counts that element's sites, in the structure's order.", "Our list of phases has no other structure of this formula, so none was compared.", "r²SCAN puts the magnetic metals Cr, Fe and Co too low in energy beside many of their compounds, so one that has been made can seem unstable, most of all where that element is among its competing phases. In our tests, the formation energies of CoSb, Co₂P, Zr₂Co, HfCo₂, FeGe, FeSi and Cr₃Si lay about 0.1 to 0.2 eV per atom above measured ones, but those of Pt's alloys with Cr or Fe (CrPt₃, FePt, FePt₃ and Fe₃Pt) lay about as far below.", "Its two gaps alone don't show whether spin–orbit coupling has inverted the bands.", "In an intermetallic compound, boride, carbide or silicide of a transition metal, the gap in r²SCAN can be too wide as well as too narrow."], "caution": "Some of these results are doubtful; see the notes after them.", "structure": {"cell": {"a": 4.284, "c": 6.067}, "sites": [["Hf", "2g", 0, 0.5, 0.2402], ["Fe", "1a", 0, 0, 0], ["Fe", "1c", 0.5, 0.5, 0.5], ["Co", "1b", 0.5, 0.5, 0], ["Ir", "1d", 0, 0, 0.5], ["Al", "2g", 0, 0.5, 0.7505]], "relaxed_in": "r²SCAN", "before_relaxation": {"source": "a calculated one from the Open Quantum Materials Database", "space_group": "P-4m2", "cell": {"a": 4.302, "c": 6.091}, "sites": [["Hf", "2g", 0, 0.5, 0.2403], ["Fe", "1a", 0, 0, 0], ["Fe", "1c", 0.5, 0.5, 0.5], ["Co", "1b", 0.5, 0.5, 0], ["Ir", "1d", 0, 0, 0.5], ["Al", "2g", 0, 0.5, 0.752]]}}, "values": {"formation_energy_eV_per_atom": -0.533, "energy_above_hull_meV_per_atom": 81, "cohesive_energy_eV_per_atom": 5.67, "band_gap_eV": 0.23, "gap_is_direct": false, "least_direct_gap_eV": 0.25, "density_g_per_cm3": 11.54, "volume_Å3_per_atom": 13.92, "magnetic_order": "none", "formation_energy_with_spin_orbit_eV_per_atom": -0.538, "band_gap_with_spin_orbit_eV": 0.15, "least_direct_gap_with_spin_orbit_eV": 0.17, "dimensions_of_bonding": 3, "is_polar": false, "nearest_neighbours_Å": {"Hf–Co": 2.59, "Hf–Fe": 2.59, "Fe–Al": 2.62, "Ir–Al": 2.63}, "neighbours": {"Hf": "4 Fe (2 at 2.59 and 2 at 2.66 Å), 2 Co at 2.59 Å, 2 Ir at 2.66 Å and 6 Al (1 at 2.97, 4 at 3.03 and 1 at 3.10 Å)", "Fe1": "4 Hf at 2.59 Å, 4 Al at 2.62 Å, 4 Co at 3.03 Å and 2 Ir at 3.03 Å", "Fe2": "4 Al at 2.63 Å, 4 Hf at 2.66 Å, 4 Ir at 3.03 Å and 2 Co at 3.03 Å", "Co": "4 Hf at 2.59 Å, 4 Al at 2.62 Å and 6 Fe at 3.03 Å", "Ir": "4 Al at 2.63 Å, 4 Hf at 2.66 Å and 6 Fe at 3.03 Å", "Al": "4 Fe (2 at 2.62 and 2 at 2.63 Å), 2 Co at 2.62 Å, 2 Ir at 2.63 Å and 6 Hf (1 at 2.97, 4 at 3.03 and 1 at 3.10 Å)"}, "lowest_mixture_of_other_formulas": [{"formula": "HfFe2", "space_group": "Fd-3m", "share_of_atoms": 0.328, "formation_energy_eV_per_atom": -0.256, "structure_is_from": "the Materials Project"}, {"formula": "Hf3Ir4Al8", "space_group": "Fm-3m", "share_of_atoms": 0.234, "formation_energy_eV_per_atom": -0.942, "structure_is_from": "Alexandria"}, {"formula": "HfIrAl", "space_group": "Pnma", "share_of_atoms": 0.188, "formation_energy_eV_per_atom": -1.016, "structure_is_from": "OQMD"}, {"formula": "Co2FeAl", "space_group": "Fm-3m", "share_of_atoms": 0.125, "formation_energy_eV_per_atom": -0.393, "structure_is_from": "the Materials Project"}, {"formula": "Co2HfAl", "space_group": "Fm-3m", "share_of_atoms": 0.125, "formation_energy_eV_per_atom": -0.554, "structure_is_from": "the Materials Project"}], "energy_above_that_mixture_meV_per_atom": 81}, "notes_on_the_results": {"notes": ["With a gap as narrow as this crystal's, r²SCAN can put the wrong valley lowest, as it does in Ge.", "The formation energy is relative to hcp Hf, ferromagnetic bcc Fe, ferromagnetic fcc Co (lower in r²SCAN than its usual form), fcc Ir and fcc Al.", "This is the lowest state found from six collinear starts. With the two compared states relaxed and with the full k-points, the best magnetic state is antiferromagnetic, with moments of up to 2.3 μB, and lies 30 meV per Fe or Co atom higher.", "The band gap is indirect, from Γ to Z. The least direct gap lies at Γ."]}, "run_times": {"relaxation_and_ground_state": ["The learned potential PET-OMat, first guess at the structure, which DFT may not use (8 atoms): 9 s on 4 vCPUs (AMD EPYC).", "r²SCAN single point, 15 runs: from 6 s (8 atoms, 96 k-points) to 84 s (16 atoms, 128 k-points, spin-polarised, light settings) on 4 vCPUs (AMD EPYC), summing to 6.1 min.", "r²SCAN single point, 3 runs (16 atoms, spin-polarised): from 21 s (200 k-points, light settings) to 71 s (392 k-points) on 16 vCPUs (AMD EPYC), summing to 2.1 min.", "r²SCAN relaxation (8 atoms, 150 k-points, 4 steps): 11 s on 4 vCPUs (AMD EPYC).", "r²SCAN relaxation, 2 runs (16 atoms, spin-polarised): 55 s (150 k-points, 8 steps) and 88 s (392 k-points, 4 steps) on 16 vCPUs (AMD EPYC).", "r²SCAN single point, 4 runs (8 atoms, spin-polarised, light settings): from 77 s (384 k-points) to 2.1 min (400 k-points) on 4 vCPUs (AMD EPYC), summing to 6.1 min.", "r²SCAN single point (16 atoms, 192 k-points, spin-polarised, light settings): 2.1 min on 16 vCPUs (AMD EPYC).", "r²SCAN relaxation, with its SCF unconverged (8 atoms, 294 k-points, spin-polarised, 2 steps): 3.2 min on 16 vCPUs (AMD EPYC).", "r²SCAN relaxation (8 atoms, 294 k-points, spin-polarised, 10 steps): 7.0 min on 16 vCPUs (AMD EPYC).", "r²SCAN single point with band energies, 2 runs (8 atoms, 192 k-points): 11 s (bands at 21 k-points) and 17 s (bands at 124 k-points) on 4 vCPUs (AMD EPYC).", "r²SCAN+SOC single point with band energies (8 atoms, 96 k-points, bands at 10 k-points): 20 s on 4 vCPUs (AMD EPYC).", "r²SCAN+SOC single point with band energies (8 atoms, 96 k-points, with a search for the band edges over many further k-points): 9 s on 16 vCPUs (AMD EPYC).", "Together these used 5.4 vCPU-hours."]}}